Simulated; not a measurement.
{"material": "amorphous Ga₀.₈Ho₀.₂O₁.₅ on GaN", "family": "amorphous insulators on GaN and silicon carbide", "design": {"channel": "GaN", "host": "Ga", "guest": "Ho", "share": 0.2, "nitrogen": 0}, "what": "one periodic stack of amorphous Ga₀.₈Ho₀.₂O₁.₅ and GaN(0001), with two interfaces", "formula": "Ga160Ho10H18N120O84", "method": "Quenched from the melt with the learned potential PET-MAD, and partly relaxed in r²SCAN (our DFT code) with the channel's inner planes held. The barriers use this stack's line-up, HSE06 edges for the channel, and dielectric-dependent PBE0 edges for the vibrating glass. The channel is two mirrored halves, whose backs are capped with hydrogen and face each other across a gap.", "check_against_measurements": {"summary": "Barriers for holes were compared with 18 photoemission values from three groups, mostly of simple oxides on GaN. A change of insulator within one group's values was 0.63 eV off, against 1.03 eV for predicting no change, but among the metal oxides alone it was hardly better than predicting no change. Barriers for electrons failed the same check (1.6 eV off, no better than no change), and oxynitrides, the interface's own dipole and the other properties are unchecked.", "properties": {"barrier for holes": {"bar": "missed, with an error in a change of 0.63 eV, where 0.5 was allowed and predicting no change gives 1.03", "least_change_taken_as_resolved": "0.65 eV"}}, "failed": {"barrier for electrons": "an error in a change of 1.63 eV, against a bar of 0.50 and 1.60 for predicting no change"}}, "known_limit": "Against 12 measured cases on GaN and SiC, ten of this method's conduction edges were within about 0.8 eV, as often high as low. MgO's was about 3 eV too low, and that of an oxide of Al and Ti 1.5 eV too high. So a change in the barrier for electrons between insulators was no better than predicting none. Where our DFT code holds a lanthanide's 4f shell in the core, it uses pslibrary's PAW files with an added f projector. That projector was set by agreement with VASP, so a repeat in VASP isn't wholly independent.", "caveats": ["The learned potential treated Ho as Y. DFT has Ho with its 4f shell in the core, so the edges leave out any 4f levels.", "By our own rule, a cell is partly crystallised if its cations' strongest Bragg peak is over half a perfect crystal's. Glassy ones have 0.15 to 0.4 of it, and some lie between.", "The hybrid's gaps of these glasses can miss those of real films by about 2 eV either way. Silica's is 9.9 eV against a measured 8.9 (Afanas'ev and Stesmans, 2000), and MgO's barriers on GaN are 2.3 eV for holes and 0.1 for electrons, against a measured 1.2 and 2.8 (Supardan and colleagues, 2019)."], "against_photoemission": "This very pair wasn't compared. In the check's Ga₂O₃ on GaN, the insulator's conduction edge over the channel's valence edge is 0.38 eV below one group's measured value, and the barrier for holes is within 0.1 eV of one group's measured value. This design may miss by another amount.", "quench_ps": 13.8, "partly_crystallised": false, "strongest_bragg_peak_of_the_cations": 0.205, "barriers_ev": {"electrons": 1.027, "holes": 0.893}, "r2scan_gap_at_one_k_point_ev": 2.045, "largest_force_left_ev_angstrom": 0.205, "structure_from_learned_potential": {"lattice_angstrom": [[9.567, 5.524, 0.0], [-9.567, 5.524, 0.0], [0.0, 0.0, 46.828]], "sites_fractional": [["Ga", 0.0039, 0.5064, 0.6009], ["Ga", 0.1698, 0.8367, 0.6001], ["Ga", 0.9967, 0.0045, 0.5986], ["Ga", 0.1606, 0.3327, 0.5974], ["Ga", 0.3301, 0.6676, 0.601], ["Ga", 0.332, 0.1748, 0.6005], ["Ga", 0.4985, 0.5037, 0.596], ["Ga", 0.6677, 0.8368, 0.5993], ["Ga", 0.4982, 0.001, 0.5998], ["Ga", 0.6698, 0.3361, 0.5973], ["Ga", 0.8337, 0.6677, 0.5989], ["Ga", 0.8297, 0.1673, 0.5989], ["N", 0.1696, 0.6711, 0.5852], ["N", 0.3353, 0.008, 0.5868], ["N", 0.1656, 0.1686, 0.5849], ["N", 0.3294, 0.5019, 0.5855], ["N", 0.4978, 0.8335, 0.5868], ["N", 0.5006, 0.3356, 0.585], ["N", 0.6681, 0.6709, 0.5853], ["N", 0.8284, 0.0017, 0.5843], ["N", 0.663, 0.1659, 0.5854], ["N", 0.837, 0.5033, 0.5852], ["N", 0.0003, 0.8366, 0.5866], ["N", 0.9958, 0.3358, 0.5857], ["Ga", 0.1672, 0.6671, 0.544], ["Ga", 0.3336, 0.0012, 0.5444], ["Ga", 0.1668, 0.1666, 0.5435], ["Ga", 0.3323, 0.5008, 0.5435], ["Ga", 0.4994, 0.833, 0.5444], ["Ga", 0.4996, 0.3325, 0.5434], ["Ga", 0.6677, 0.668, 0.5435], ["Ga", 0.8325, 0.0002, 0.5433], ["Ga", 0.6661, 0.166, 0.5436], ["Ga", 0.8347, 0.5007, 0.5437], ["Ga", 0.0005, 0.8338, 0.5443], ["Ga", 0.999, 0.334, 0.5439], ["N", 0.0, 0.5, 0.53], ["N", 0.1667, 0.8333, 0.53], ["N", 0.0, 0.0, 0.53], ["N", 0.1667, 0.3333, 0.53], ["N", 0.3333, 0.6667, 0.53], ["N", 0.3333, 0.1667, 0.53], ["N", 0.5, 0.5, 0.53], ["N", 0.6667, 0.8333, 0.53], ["N", 0.5, 0.0, 0.53], ["N", 0.6667, 0.3333, 0.53], ["N", 0.8333, 0.6667, 0.53], ["N", 0.8333, 0.1667, 0.53], ["Ga", 0.0, 0.5, 0.4882], ["Ga", 0.1667, 0.8333, 0.4882], ["Ga", 0.0, 0.0, 0.4882], ["Ga", 0.1667, 0.3333, 0.4882], ["Ga", 0.3333, 0.6667, 0.4882], ["Ga", 0.3333, 0.1667, 0.4882], ["Ga", 0.5, 0.5, 0.4882], ["Ga", 0.6667, 0.8333, 0.4882], ["Ga", 0.5, 0.0, 0.4882], ["Ga", 0.6667, 0.3333, 0.4882], ["Ga", 0.8333, 0.6667, 0.4882], ["Ga", 0.8333, 0.1667, 0.4882], ["N", 0.1667, 0.6667, 0.4746], ["N", 0.3333, 1.0, 0.4746], ["N", 0.1667, 0.1667, 0.4746], ["N", 0.3333, 0.5, 0.4746], ["N", 0.5, 0.8333, 0.4746], ["N", 0.5, 0.3333, 0.4746], ["N", 0.6667, 0.6667, 0.4746], ["N", 0.8333, 1.0, 0.4746], ["N", 0.6667, 0.1667, 0.4746], ["N", 0.8333, 0.5, 0.4746], ["N", 0.0, 0.8333, 0.4746], ["N", 1.0, 0.3333, 0.4746], ["Ga", 0.1667, 0.6667, 0.4328], ["Ga", 0.3333, 1.0, 0.4328], ["Ga", 0.1667, 0.1667, 0.4328], ["Ga", 0.3333, 0.5, 0.4328], ["Ga", 0.5, 0.8333, 0.4328], ["Ga", 0.5, 0.3333, 0.4328], ["Ga", 0.6667, 0.6667, 0.4328], ["Ga", 0.8333, 1.0, 0.4328], ["Ga", 0.6667, 0.1667, 0.4328], ["Ga", 0.8333, 0.5, 0.4328], ["Ga", 0.0, 0.8333, 0.4328], ["Ga", 1.0, 0.3333, 0.4328], ["N", 0.0, 0.5, 0.4191], ["N", 0.1667, 0.8333, 0.4191], ["N", 0.0, 0.0, 0.4191], ["N", 0.1667, 0.3333, 0.4191], ["N", 0.3333, 0.6667, 0.4191], ["N", 0.3333, 0.1667, 0.4191], ["N", 0.5, 0.5, 0.4191], ["N", 0.6667, 0.8333, 0.4191], ["N", 0.5, 0.0, 0.4191], ["N", 0.6667, 0.3333, 0.4191], ["N", 0.8333, 0.6667, 0.4191], ["N", 0.8333, 0.1667, 0.4191], ["Ga", 0.0, 0.5, 0.3773], ["Ga", 0.1667, 0.8333, 0.3773], ["Ga", 0.0, 0.0, 0.3773], ["Ga", 0.1667, 0.3333, 0.3773], ["Ga", 0.3333, 0.6667, 0.3773], ["Ga", 0.3333, 0.1667, 0.3773], ["Ga", 0.5, 0.5, 0.3773], ["Ga", 0.6667, 0.8333, 0.3773], ["Ga", 0.5, 0.0, 0.3773], ["Ga", 0.6667, 0.3333, 0.3773], ["Ga", 0.8333, 0.6667, 0.3773], ["Ga", 0.8333, 0.1667, 0.3773], ["N", 0.1667, 0.6667, 0.3636], ["N", 0.3333, 1.0, 0.3636], ["N", 0.1667, 0.1667, 0.3636], ["N", 0.3333, 0.5, 0.3636], ["N", 0.5, 0.8333, 0.3636], ["N", 0.5, 0.3333, 0.3636], ["N", 0.6667, 0.6667, 0.3636], ["N", 0.8333, 1.0, 0.3636], ["N", 0.6667, 0.1667, 0.3636], ["N", 0.8333, 0.5, 0.3636], ["N", 0.0, 0.8333, 0.3636], ["N", 1.0, 0.3333, 0.3636], ["H", 0.3333, 1.0, 0.3419], ["H", 0.1667, 0.1667, 0.3419], ["H", 0.3333, 0.5, 0.3419], ["H", 0.5, 0.8333, 0.3419], ["H", 0.6667, 0.6667, 0.3419], ["H", 0.6667, 0.1667, 0.3419], ["H", 0.8333, 0.5, 0.3419], ["H", 0.0, 0.8333, 0.3419], ["H", 1.0, 0.3333, 0.3419], ["Ga", 0.0055, 0.4942, 0.0003], ["Ga", 0.1719, 0.8331, 0.9979], ["Ga", 0.9999, 0.9957, 0.9993], ["Ga", 0.1704, 0.332, 0.0016], ["Ga", 0.3368, 0.6695, 0.0002], ["Ga", 0.3382, 0.1676, 0.0004], ["Ga", 0.5036, 0.5032, 0.0004], ["Ga", 0.6721, 0.8366, 0.0011], ["Ga", 0.5018, 0.9978, 0.998], ["Ga", 0.6722, 0.3337, 0.0039], ["Ga", 0.8384, 0.663, 0.0007], ["Ga", 0.8374, 0.1639, 0.0001], ["N", 0.1677, 0.6656, 0.0128], ["N", 0.3361, 0.9996, 0.0129], ["N", 0.1685, 0.1625, 0.013], ["N", 0.3361, 0.5014, 0.014], ["N", 0.5041, 0.8361, 0.0141], ["N", 0.5034, 0.3364, 0.0143], ["N", 0.672, 0.6665, 0.0132], ["N", 0.8382, 0.9993, 0.0145], ["N", 0.6689, 0.1625, 0.0134], ["N", 0.8409, 0.4992, 0.0147], ["N", 0.0046, 0.8317, 0.013], ["N", 0.0035, 0.3297, 0.0145], ["Ga", 0.1668, 0.6669, 0.0549], ["Ga", 0.3337, 0.9995, 0.055], ["Ga", 0.1665, 0.1655, 0.0552], ["Ga", 0.3338, 0.5007, 0.0556], ["Ga", 0.5005, 0.8343, 0.0554], ["Ga", 0.4999, 0.3339, 0.0559], ["Ga", 0.6674, 0.6667, 0.0554], ["Ga", 0.8343, 0.0, 0.0557], ["Ga", 0.6666, 0.1645, 0.0553], ["Ga", 0.835, 0.5005, 0.0561], ["Ga", 0.0013, 0.8336, 0.0549], ["Ga", 0.0001, 0.3328, 0.0558], ["N", 0.0, 0.5, 0.0691], ["N", 0.1667, 0.8333, 0.0691], ["N", 0.0, 0.0, 0.0691], ["N", 0.1667, 0.3333, 0.0691], ["N", 0.3333, 0.6667, 0.0691], ["N", 0.3333, 0.1667, 0.0691], ["N", 0.5, 0.5, 0.0691], ["N", 0.6667, 0.8333, 0.0691], ["N", 0.5, 0.0, 0.0691], ["N", 0.6667, 0.3333, 0.0691], ["N", 0.8333, 0.6667, 0.0691], ["N", 0.8333, 0.1667, 0.0691], ["Ga", 0.0, 0.5, 0.1109], ["Ga", 0.1667, 0.8333, 0.1109], ["Ga", 0.0, 0.0, 0.1109], ["Ga", 0.1667, 0.3333, 0.1109], ["Ga", 0.3333, 0.6667, 0.1109], ["Ga", 0.3333, 0.1667, 0.1109], ["Ga", 0.5, 0.5, 0.1109], ["Ga", 0.6667, 0.8333, 0.1109], ["Ga", 0.5, 0.0, 0.1109], ["Ga", 0.6667, 0.3333, 0.1109], ["Ga", 0.8333, 0.6667, 0.1109], ["Ga", 0.8333, 0.1667, 0.1109], ["N", 0.1667, 0.6667, 0.1246], ["N", 0.3333, 1.0, 0.1246], ["N", 0.1667, 0.1667, 0.1246], ["N", 0.3333, 0.5, 0.1246], ["N", 0.5, 0.8333, 0.1246], ["N", 0.5, 0.3333, 0.1246], ["N", 0.6667, 0.6667, 0.1246], ["N", 0.8333, 1.0, 0.1246], ["N", 0.6667, 0.1667, 0.1246], ["N", 0.8333, 0.5, 0.1246], ["N", 0.0, 0.8333, 0.1246], ["N", 1.0, 0.3333, 0.1246], ["Ga", 0.1667, 0.6667, 0.1664], ["Ga", 0.3333, 1.0, 0.1664], ["Ga", 0.1667, 0.1667, 0.1664], ["Ga", 0.3333, 0.5, 0.1664], ["Ga", 0.5, 0.8333, 0.1664], ["Ga", 0.5, 0.3333, 0.1664], ["Ga", 0.6667, 0.6667, 0.1664], ["Ga", 0.8333, 1.0, 0.1664], ["Ga", 0.6667, 0.1667, 0.1664], ["Ga", 0.8333, 0.5, 0.1664], ["Ga", 0.0, 0.8333, 0.1664], ["Ga", 1.0, 0.3333, 0.1664], ["N", 0.0, 0.5, 0.1801], ["N", 0.1667, 0.8333, 0.1801], ["N", 0.0, 0.0, 0.1801], ["N", 0.1667, 0.3333, 0.1801], ["N", 0.3333, 0.6667, 0.1801], ["N", 0.3333, 0.1667, 0.1801], ["N", 0.5, 0.5, 0.1801], ["N", 0.6667, 0.8333, 0.1801], ["N", 0.5, 0.0, 0.1801], ["N", 0.6667, 0.3333, 0.1801], ["N", 0.8333, 0.6667, 0.1801], ["N", 0.8333, 0.1667, 0.1801], ["Ga", 0.0, 0.5, 0.2218], ["Ga", 0.1667, 0.8333, 0.2218], ["Ga", 0.0, 0.0, 0.2218], ["Ga", 0.1667, 0.3333, 0.2218], ["Ga", 0.3333, 0.6667, 0.2218], ["Ga", 0.3333, 0.1667, 0.2218], ["Ga", 0.5, 0.5, 0.2218], ["Ga", 0.6667, 0.8333, 0.2218], ["Ga", 0.5, 0.0, 0.2218], ["Ga", 0.6667, 0.3333, 0.2218], ["Ga", 0.8333, 0.6667, 0.2218], ["Ga", 0.8333, 0.1667, 0.2218], ["N", 0.1667, 0.6667, 0.2355], ["N", 0.3333, 1.0, 0.2355], ["N", 0.1667, 0.1667, 0.2355], ["N", 0.3333, 0.5, 0.2355], ["N", 0.5, 0.8333, 0.2355], ["N", 0.5, 0.3333, 0.2355], ["N", 0.6667, 0.6667, 0.2355], ["N", 0.8333, 1.0, 0.2355], ["N", 0.6667, 0.1667, 0.2355], ["N", 0.8333, 0.5, 0.2355], ["N", 0.0, 0.8333, 0.2355], ["N", 1.0, 0.3333, 0.2355], ["H", 0.3333, 1.0, 0.2573], ["H", 0.1667, 0.1667, 0.2573], ["H", 0.3333, 0.5, 0.2573], ["H", 0.5, 0.8333, 0.2573], ["H", 0.6667, 0.6667, 0.2573], ["H", 0.6667, 0.1667, 0.2573], ["H", 0.8333, 0.5, 0.2573], ["H", 0.0, 0.8333, 0.2573], ["H", 1.0, 0.3333, 0.2573], ["O", 0.8653, 0.646, 0.9612], ["Ga", 0.3267, 0.3621, 0.653], ["O", 0.5419, 0.2716, 0.7376], ["O", 0.7306, 0.1665, 0.6962], ["O", 0.0824, 0.9296, 0.6774], ["O", 0.1708, 0.8367, 0.9578], ["Ga", 0.0656, 0.0446, 0.8474], ["Ga", 0.3431, 0.3476, 0.9451], ["Ga", 0.0297, 0.9594, 0.7811], ["O", 0.3744, 0.2087, 0.961], ["Ga", 0.9761, 0.4361, 0.7686], ["Ga", 0.0249, 0.3126, 0.9409], ["Ho", 0.4901, 0.4152, 0.7675], ["O", 0.1733, 0.6712, 0.691], ["O", 0.5708, 0.2613, 0.9122], ["Ga", 0.9828, 0.2092, 0.6588], ["Ga", 0.5896, 0.1977, 0.7694], ["Ga", 0.0396, 0.5154, 0.8912], ["O", 0.1079, 0.2304, 0.8625], ["Ga", 0.647, 0.0048, 0.7188], ["Ga", 0.2256, 0.3743, 0.8858], ["Ga", 0.9718, 0.8969, 0.7083], ["Ga", 0.9401, 0.1013, 0.7432], ["O", 0.5218, 0.1872, 0.679], ["O", 0.9365, 0.828, 0.8545], ["Ho", 0.3026, 0.0202, 0.6685], ["Ga", 0.8324, 0.0786, 0.8074], ["O", 0.3462, 0.6706, 0.6418], ["O", 0.635, 0.3491, 0.7915], ["O", 0.7639, 0.9597, 0.7362], ["O", 0.594, 0.4741, 0.6869], ["O", 0.3821, 0.1279, 0.7771], ["O", 0.367, 0.7604, 0.7686], ["O", 0.6685, 0.9108, 0.8002], ["Ho", 0.5626, 0.0081, 0.8535], ["O", 0.3951, 0.5352, 0.7389], ["O", 0.8149, 0.5032, 0.8357], ["Ga", 0.3328, 0.1181, 0.7391], ["O", 0.3084, 0.2686, 0.7351], ["Ga", 0.5279, 0.1899, 0.9471], ["O", 0.6829, 0.341, 0.9644], ["O", 0.1514, 0.0489, 0.813], ["O", 0.9489, 0.3667, 0.8657], ["O", 0.0183, 0.4762, 0.8062], ["Ga", 0.8497, 0.0028, 0.9382], ["Ga", 0.8323, 0.582, 0.7342], ["O", 0.7634, 0.1883, 0.8194], ["Ho", 0.3345, 0.8288, 0.9235], ["Ga", 0.3978, 0.4598, 0.8293], ["O", 0.8162, 0.4451, 0.7067], ["Ho", 0.7228, 0.7704, 0.8275], ["O", 0.6627, 0.6468, 0.8733], ["Ga", 0.6206, 0.3329, 0.703], ["O", 0.8168, 0.6451, 0.6386], ["O", 0.4235, 0.315, 0.841], ["Ho", 0.5803, 0.6516, 0.7082], ["O", 0.6752, 0.8423, 0.9619], ["O", 0.048, 0.2776, 0.7288], ["O", 0.2958, 0.9725, 0.7167], ["O", 0.6686, 0.5785, 0.7418], ["O", 0.9393, 0.5838, 0.7637], ["Ga", 0.2742, 0.9724, 0.8048], ["Ga", 0.9195, 0.1709, 0.8757], ["O", 0.98, 0.7331, 0.7167], ["O", 0.6107, 0.2555, 0.857], ["O", 0.4569, 0.7161, 0.9116], ["O", 0.9688, 0.1044, 0.7829], ["O", 0.1457, 0.861, 0.7761], ["Ga", 0.6195, 0.3946, 0.8295], ["O", 0.9763, 0.9593, 0.9597], ["O", 0.0401, 0.5454, 0.6389], ["O", 0.7753, 0.8847, 0.9085], ["Ga", 0.843, 0.4784, 0.9467], ["Ho", 0.0137, 0.7023, 0.6669], ["O", 0.3592, 0.7012, 0.9619], ["Ho", 0.3978, 0.1861, 0.8799], ["O", 0.3257, 0.4577, 0.7941], ["Ga", 0.3074, 0.5748, 0.7691], ["O", 0.7946, 0.7881, 0.6897], ["Ga", 0.5161, 0.9092, 0.7846], ["O", 0.0389, 0.0007, 0.7411], ["Ga", 0.6629, 0.1775, 0.6578], ["Ga", 0.873, 0.3716, 0.8302], ["O", 0.6782, 0.3413, 0.6372], ["Ga", 0.8988, 0.3187, 0.712], ["Ga", 0.7218, 0.2869, 0.8892], ["O", 0.6633, 0.8424, 0.6399], ["O", 0.5624, 0.8129, 0.8514], ["Ga", 0.237, 0.3737, 0.7206], ["O", 0.1547, 0.7035, 0.891], ["O", 0.3532, 0.5211, 0.8625], ["O", 0.9727, 0.1653, 0.9145], ["O", 0.018, 0.3697, 0.6803], ["O", 0.818, 0.1805, 0.6386], ["O", 0.7378, 0.1291, 0.8852], ["O", 0.9887, 0.454, 0.9607], ["Ga", 0.1126, 0.8307, 0.8705], ["O", 0.8799, 0.8005, 0.7955], ["O", 0.169, 0.8174, 0.8336], ["Ga", 0.516, 0.6805, 0.8782], ["O", 0.8602, 0.4473, 0.909], ["O", 0.1804, 0.3287, 0.9618], ["O", 0.5835, 0.5471, 0.8143], ["O", 0.1459, 0.5323, 0.7501], ["O", 0.835, 0.284, 0.7511], ["O", 0.9762, 0.7781, 0.9071], ["Ga", 0.1708, 0.5407, 0.6654], ["Ga", 0.5011, 0.832, 0.6564], ["O", 0.3201, 0.1979, 0.6406], ["O", 0.1382, 0.4433, 0.9105], ["Ho", 0.9836, 0.6801, 0.8078], ["O", 0.92, 0.0716, 0.6866], ["O", 0.9687, 0.0349, 0.6355], ["O", 0.8672, 0.156, 0.9616], ["O", 0.1566, 0.3368, 0.6376], ["O", 0.5696, 0.0355, 0.7537], ["O", 0.1915, 0.847, 0.6384], ["O", 0.4884, 0.5194, 0.9598], ["O", 0.4486, 0.9839, 0.8122], ["O", 0.3353, 0.3251, 0.9071], ["O", 0.8829, 0.0335, 0.8438], ["Ho", 0.1807, 0.7531, 0.7367], ["Ga", 0.0056, 0.819, 0.9444], ["O", 0.1801, 0.022, 0.8745], ["Ga", 0.5136, 0.6967, 0.9469], ["O", 0.5398, 0.8437, 0.695], ["Ga", 0.8304, 0.7819, 0.8887], ["Ga", 0.8333, 0.9201, 0.6615], ["O", 0.4963, 0.4926, 0.6357], ["O", 0.5111, 0.9987, 0.6414], ["Ga", 0.6536, 0.4888, 0.6501], ["O", 0.4122, 0.9831, 0.8887], ["O", 0.3075, 0.4536, 0.6845], ["O", 0.4889, 0.0161, 0.9583]]}, "structure_after_r2scan": {"lattice_angstrom": [[9.567, 5.524, 0.0], [-9.567, 5.524, 0.0], [0.0, 0.0, 46.828]], "sites_fractional": [["Ga", 0.0037, 0.5041, 0.601], ["Ga", 0.1704, 0.8359, 0.5999], ["Ga", 0.996, 0.0038, 0.5984], ["Ga", 0.1599, 0.3316, 0.5978], ["Ga", 0.3282, 0.6652, 0.6011], ["Ga", 0.3311, 0.1742, 0.601], ["Ga", 0.4963, 0.5017, 0.597], ["Ga", 0.6661, 0.8359, 0.5995], ["Ga", 0.4971, 0.9998, 0.6002], ["Ga", 0.6684, 0.3357, 0.598], ["Ga", 0.8327, 0.6656, 0.599], ["Ga", 0.8278, 0.1661, 0.5993], ["N", 0.1685, 0.6694, 0.5851], ["N", 0.3352, 0.0081, 0.5868], ["N", 0.1652, 0.1679, 0.585], ["N", 0.3283, 0.5003, 0.5855], ["N", 0.4963, 0.8325, 0.5868], ["N", 0.4994, 0.3349, 0.5853], ["N", 0.6662, 0.6692, 0.5857], ["N", 0.827, 0.0008, 0.5843], ["N", 0.6616, 0.1653, 0.5857], ["N", 0.8364, 0.5014, 0.5853], ["N", 0.9997, 0.8356, 0.5867], ["N", 0.9948, 0.3336, 0.5857], ["Ga", 0.167, 0.6668, 0.5441], ["Ga", 0.3339, 0.0016, 0.5445], ["Ga", 0.167, 0.1668, 0.5437], ["Ga", 0.3322, 0.5006, 0.5437], ["Ga", 0.4991, 0.833, 0.5445], ["Ga", 0.4995, 0.3326, 0.5437], ["Ga", 0.6672, 0.6676, 0.5438], ["Ga", 0.8322, 0.0002, 0.5434], ["Ga", 0.6659, 0.1661, 0.5439], ["Ga", 0.8347, 0.5003, 0.5439], ["Ga", 0.0003, 0.8336, 0.5444], ["Ga", 0.9989, 0.3338, 0.5441], ["N", 0.0, 0.5, 0.53], ["N", 0.1667, 0.8333, 0.53], ["N", 0.0, 0.0, 0.53], ["N", 0.1667, 0.3333, 0.53], ["N", 0.3333, 0.6667, 0.53], ["N", 0.3333, 0.1667, 0.53], ["N", 0.5, 0.5, 0.53], ["N", 0.6667, 0.8333, 0.53], ["N", 0.5, 0.0, 0.53], ["N", 0.6667, 0.3333, 0.53], ["N", 0.8333, 0.6667, 0.53], ["N", 0.8333, 0.1667, 0.53], ["Ga", 0.0, 0.5, 0.4882], ["Ga", 0.1667, 0.8333, 0.4882], ["Ga", 0.0, 0.0, 0.4882], ["Ga", 0.1667, 0.3333, 0.4882], ["Ga", 0.3333, 0.6667, 0.4882], ["Ga", 0.3333, 0.1667, 0.4882], ["Ga", 0.5, 0.5, 0.4882], ["Ga", 0.6667, 0.8333, 0.4882], ["Ga", 0.5, 0.0, 0.4882], ["Ga", 0.6667, 0.3333, 0.4882], ["Ga", 0.8333, 0.6667, 0.4882], ["Ga", 0.8333, 0.1667, 0.4882], ["N", 0.1667, 0.6667, 0.4746], ["N", 0.3333, 1.0, 0.4746], ["N", 0.1667, 0.1667, 0.4746], ["N", 0.3333, 0.5, 0.4746], ["N", 0.5, 0.8333, 0.4746], ["N", 0.5, 0.3333, 0.4746], ["N", 0.6667, 0.6667, 0.4746], ["N", 0.8333, 1.0, 0.4746], ["N", 0.6667, 0.1667, 0.4746], ["N", 0.8333, 0.5, 0.4746], ["N", 0.0, 0.8333, 0.4746], ["N", 1.0, 0.3333, 0.4746], ["Ga", 0.1667, 0.6667, 0.4328], ["Ga", 0.3333, 1.0, 0.4328], ["Ga", 0.1667, 0.1667, 0.4328], ["Ga", 0.3333, 0.5, 0.4328], ["Ga", 0.5, 0.8333, 0.4328], ["Ga", 0.5, 0.3333, 0.4328], ["Ga", 0.6667, 0.6667, 0.4328], ["Ga", 0.8333, 1.0, 0.4328], ["Ga", 0.6667, 0.1667, 0.4328], ["Ga", 0.8333, 0.5, 0.4328], ["Ga", 0.0, 0.8333, 0.4328], ["Ga", 1.0, 0.3333, 0.4328], ["N", 0.0, 0.5, 0.4191], ["N", 0.1667, 0.8333, 0.4191], ["N", 0.0, 0.0, 0.4191], ["N", 0.1667, 0.3333, 0.4191], ["N", 0.3333, 0.6667, 0.4191], ["N", 0.3333, 0.1667, 0.4191], ["N", 0.5, 0.5, 0.4191], ["N", 0.6667, 0.8333, 0.4191], ["N", 0.5, 0.0, 0.4191], ["N", 0.6667, 0.3333, 0.4191], ["N", 0.8333, 0.6667, 0.4191], ["N", 0.8333, 0.1667, 0.4191], ["Ga", 0.0, 0.5, 0.3773], ["Ga", 0.1667, 0.8333, 0.3773], ["Ga", 0.0, 0.0, 0.3773], ["Ga", 0.1667, 0.3333, 0.3773], ["Ga", 0.3333, 0.6667, 0.3773], ["Ga", 0.3333, 0.1667, 0.3773], ["Ga", 0.5, 0.5, 0.3773], ["Ga", 0.6667, 0.8333, 0.3773], ["Ga", 0.5, 0.0, 0.3773], ["Ga", 0.6667, 0.3333, 0.3773], ["Ga", 0.8333, 0.6667, 0.3773], ["Ga", 0.8333, 0.1667, 0.3773], ["N", 0.1667, 0.6667, 0.3636], ["N", 0.3333, 1.0, 0.3636], ["N", 0.1667, 0.1667, 0.3636], ["N", 0.3333, 0.5, 0.3636], ["N", 0.5, 0.8333, 0.3636], ["N", 0.5, 0.3333, 0.3636], ["N", 0.6667, 0.6667, 0.3636], ["N", 0.8333, 1.0, 0.3636], ["N", 0.6667, 0.1667, 0.3636], ["N", 0.8333, 0.5, 0.3636], ["N", 0.0, 0.8333, 0.3636], ["N", 1.0, 0.3333, 0.3636], ["H", 0.3333, 1.0, 0.3419], ["H", 0.1667, 0.1667, 0.3419], ["H", 0.3333, 0.5, 0.3419], ["H", 0.5, 0.8333, 0.3419], ["H", 0.6667, 0.6667, 0.3419], ["H", 0.6667, 0.1667, 0.3419], ["H", 0.8333, 0.5, 0.3419], ["H", 0.0, 0.8333, 0.3419], ["H", 1.0, 0.3333, 0.3419], ["Ga", 0.0035, 0.4936, 0.9998], ["Ga", 0.1702, 0.8325, 0.9972], ["Ga", 0.998, 0.9946, 0.9989], ["Ga", 0.1688, 0.3315, 0.001], ["Ga", 0.3348, 0.6692, 0.9998], ["Ga", 0.3363, 0.1672, 0.0002], ["Ga", 0.5018, 0.5028, 0.9996], ["Ga", 0.6699, 0.8356, 0.0008], ["Ga", 0.4999, 0.9969, 0.9976], ["Ga", 0.6703, 0.3331, 0.0031], ["Ga", 0.8366, 0.6616, 0.0005], ["Ga", 0.8359, 0.1633, 0.0002], ["N", 0.1659, 0.6653, 0.0126], ["N", 0.3342, 0.999, 0.0126], ["N", 0.1668, 0.162, 0.0129], ["N", 0.3348, 0.5009, 0.0137], ["N", 0.5024, 0.8355, 0.014], ["N", 0.5022, 0.3363, 0.014], ["N", 0.6704, 0.6656, 0.013], ["N", 0.8366, 0.9981, 0.0144], ["N", 0.6673, 0.1623, 0.0133], ["N", 0.8391, 0.498, 0.0145], ["N", 0.0031, 0.8308, 0.0128], ["N", 0.0026, 0.3298, 0.0143], ["Ga", 0.1664, 0.6669, 0.0547], ["Ga", 0.3334, 0.9993, 0.0547], ["Ga", 0.1662, 0.1655, 0.0551], ["Ga", 0.3336, 0.5006, 0.0553], ["Ga", 0.5003, 0.8344, 0.0553], ["Ga", 0.4998, 0.3341, 0.0557], ["Ga", 0.6671, 0.6665, 0.0552], ["Ga", 0.834, 0.9998, 0.0556], ["Ga", 0.6662, 0.1646, 0.0552], ["Ga", 0.8348, 0.5003, 0.0559], ["Ga", 0.0011, 0.8334, 0.0548], ["Ga", 0.0002, 0.333, 0.0557], ["N", 0.0, 0.5, 0.0691], ["N", 0.1667, 0.8333, 0.0691], ["N", 0.0, 0.0, 0.0691], ["N", 0.1667, 0.3333, 0.0691], ["N", 0.3333, 0.6667, 0.0691], ["N", 0.3333, 0.1667, 0.0691], ["N", 0.5, 0.5, 0.0691], ["N", 0.6667, 0.8333, 0.0691], ["N", 0.5, 0.0, 0.0691], ["N", 0.6667, 0.3333, 0.0691], ["N", 0.8333, 0.6667, 0.0691], ["N", 0.8333, 0.1667, 0.0691], ["Ga", 0.0, 0.5, 0.1109], ["Ga", 0.1667, 0.8333, 0.1109], ["Ga", 0.0, 0.0, 0.1109], ["Ga", 0.1667, 0.3333, 0.1109], ["Ga", 0.3333, 0.6667, 0.1109], ["Ga", 0.3333, 0.1667, 0.1109], ["Ga", 0.5, 0.5, 0.1109], ["Ga", 0.6667, 0.8333, 0.1109], ["Ga", 0.5, 0.0, 0.1109], ["Ga", 0.6667, 0.3333, 0.1109], ["Ga", 0.8333, 0.6667, 0.1109], ["Ga", 0.8333, 0.1667, 0.1109], ["N", 0.1667, 0.6667, 0.1246], ["N", 0.3333, 1.0, 0.1246], ["N", 0.1667, 0.1667, 0.1246], ["N", 0.3333, 0.5, 0.1246], ["N", 0.5, 0.8333, 0.1246], ["N", 0.5, 0.3333, 0.1246], ["N", 0.6667, 0.6667, 0.1246], ["N", 0.8333, 1.0, 0.1246], ["N", 0.6667, 0.1667, 0.1246], ["N", 0.8333, 0.5, 0.1246], ["N", 0.0, 0.8333, 0.1246], ["N", 1.0, 0.3333, 0.1246], ["Ga", 0.1667, 0.6667, 0.1664], ["Ga", 0.3333, 1.0, 0.1664], ["Ga", 0.1667, 0.1667, 0.1664], ["Ga", 0.3333, 0.5, 0.1664], ["Ga", 0.5, 0.8333, 0.1664], ["Ga", 0.5, 0.3333, 0.1664], ["Ga", 0.6667, 0.6667, 0.1664], ["Ga", 0.8333, 1.0, 0.1664], ["Ga", 0.6667, 0.1667, 0.1664], ["Ga", 0.8333, 0.5, 0.1664], ["Ga", 0.0, 0.8333, 0.1664], ["Ga", 1.0, 0.3333, 0.1664], ["N", 0.0, 0.5, 0.1801], ["N", 0.1667, 0.8333, 0.1801], ["N", 0.0, 0.0, 0.1801], ["N", 0.1667, 0.3333, 0.1801], ["N", 0.3333, 0.6667, 0.1801], ["N", 0.3333, 0.1667, 0.1801], ["N", 0.5, 0.5, 0.1801], ["N", 0.6667, 0.8333, 0.1801], ["N", 0.5, 0.0, 0.1801], ["N", 0.6667, 0.3333, 0.1801], ["N", 0.8333, 0.6667, 0.1801], ["N", 0.8333, 0.1667, 0.1801], ["Ga", 0.0, 0.5, 0.2218], ["Ga", 0.1667, 0.8333, 0.2218], ["Ga", 0.0, 0.0, 0.2218], ["Ga", 0.1667, 0.3333, 0.2218], ["Ga", 0.3333, 0.6667, 0.2218], ["Ga", 0.3333, 0.1667, 0.2218], ["Ga", 0.5, 0.5, 0.2218], ["Ga", 0.6667, 0.8333, 0.2218], ["Ga", 0.5, 0.0, 0.2218], ["Ga", 0.6667, 0.3333, 0.2218], ["Ga", 0.8333, 0.6667, 0.2218], ["Ga", 0.8333, 0.1667, 0.2218], ["N", 0.1667, 0.6667, 0.2355], ["N", 0.3333, 1.0, 0.2355], ["N", 0.1667, 0.1667, 0.2355], ["N", 0.3333, 0.5, 0.2355], ["N", 0.5, 0.8333, 0.2355], ["N", 0.5, 0.3333, 0.2355], ["N", 0.6667, 0.6667, 0.2355], ["N", 0.8333, 1.0, 0.2355], ["N", 0.6667, 0.1667, 0.2355], ["N", 0.8333, 0.5, 0.2355], ["N", 0.0, 0.8333, 0.2355], ["N", 1.0, 0.3333, 0.2355], ["H", 0.3333, 1.0, 0.2573], ["H", 0.1667, 0.1667, 0.2573], ["H", 0.3333, 0.5, 0.2573], ["H", 0.5, 0.8333, 0.2573], ["H", 0.6667, 0.6667, 0.2573], ["H", 0.6667, 0.1667, 0.2573], ["H", 0.8333, 0.5, 0.2573], ["H", 0.0, 0.8333, 0.2573], ["H", 1.0, 0.3333, 0.2573], ["O", 0.8613, 0.6419, 0.961], ["Ga", 0.3226, 0.3584, 0.6551], ["O", 0.5373, 0.2636, 0.7379], ["O", 0.716, 0.1409, 0.6959], ["O", 0.0888, 0.9267, 0.6747], ["O", 0.166, 0.8345, 0.9571], ["Ga", 0.0524, 0.0336, 0.8477], ["Ga", 0.3384, 0.3446, 0.9445], ["Ga", 0.0134, 0.9401, 0.7809], ["O", 0.3701, 0.207, 0.9607], ["Ga", 0.9983, 0.4173, 0.7657], ["Ga", 0.0193, 0.3089, 0.9404], ["Ho", 0.4922, 0.4077, 0.768], ["O", 0.1743, 0.6634, 0.6909], ["O", 0.5616, 0.2531, 0.9113], ["Ga", 0.9774, 0.2009, 0.6588], ["Ga", 0.6369, 0.2185, 0.7658], ["Ga", 0.0313, 0.5062, 0.8897], ["O", 0.0963, 0.2172, 0.8628], ["Ga", 0.6211, 0.9832, 0.7189], ["Ga", 0.2159, 0.3638, 0.8853], ["Ga", 0.9836, 0.8893, 0.706], ["Ga", 0.9075, 0.0595, 0.7407], ["O", 0.5205, 0.1906, 0.6797], ["O", 0.9227, 0.8262, 0.8553], ["Ho", 0.3075, 0.0191, 0.6681], ["Ga", 0.8132, 0.0603, 0.8068], ["O", 0.3447, 0.6631, 0.6413], ["O", 0.6344, 0.342, 0.7908], ["O", 0.7296, 0.9146, 0.7335], ["O", 0.5919, 0.4842, 0.688], ["O", 0.3599, 0.137, 0.7783], ["O", 0.3495, 0.7499, 0.7685], ["O", 0.6488, 0.8919, 0.7994], ["Ho", 0.5482, 0.9964, 0.8532], ["O", 0.4567, 0.5687, 0.7457], ["O", 0.8178, 0.4955, 0.8331], ["Ga", 0.3299, 0.1226, 0.7402], ["O", 0.3016, 0.275, 0.7338], ["Ga", 0.522, 0.1865, 0.9467], ["O", 0.6785, 0.3384, 0.9636], ["O", 0.1299, 0.0352, 0.8128], ["O", 0.9408, 0.3564, 0.8642], ["O", 0.0176, 0.4575, 0.8035], ["Ga", 0.8427, 0.9998, 0.9383], ["Ga", 0.8538, 0.5699, 0.7326], ["O", 0.7527, 0.1809, 0.8154], ["Ho", 0.324, 0.8214, 0.9225], ["Ga", 0.3922, 0.4452, 0.8293], ["O", 0.8079, 0.4284, 0.7047], ["Ho", 0.7159, 0.7589, 0.8274], ["O", 0.6525, 0.6408, 0.8736], ["Ga", 0.6095, 0.3401, 0.7035], ["O", 0.8188, 0.6423, 0.6384], ["O", 0.418, 0.302, 0.841], ["Ho", 0.6209, 0.6805, 0.7163], ["O", 0.6689, 0.8408, 0.9616], ["O", 0.0034, 0.2418, 0.7293], ["O", 0.2912, 0.976, 0.7167], ["O", 0.6957, 0.5663, 0.7431], ["O", 0.9885, 0.5807, 0.7577], ["Ga", 0.2648, 0.9777, 0.8032], ["Ga", 0.9075, 0.1607, 0.8752], ["O", 0.99, 0.7258, 0.714], ["O", 0.6048, 0.2468, 0.8562], ["O", 0.4451, 0.7091, 0.911], ["O", 0.9374, 0.0719, 0.7804], ["O", 0.1396, 0.856, 0.7747], ["Ga", 0.6181, 0.3853, 0.8288], ["O", 0.9701, 0.9554, 0.9594], ["O", 0.0426, 0.5392, 0.639], ["O", 0.7653, 0.8816, 0.9087], ["Ga", 0.8387, 0.4752, 0.9457], ["Ho", 0.0213, 0.699, 0.6655], ["O", 0.3551, 0.7016, 0.9616], ["Ho", 0.3893, 0.1773, 0.8792], ["O", 0.3186, 0.4443, 0.7948], ["Ga", 0.3306, 0.5755, 0.7694], ["O", 0.807, 0.7821, 0.6877], ["Ga", 0.4986, 0.9029, 0.7853], ["O", 0.0213, 0.9796, 0.74], ["Ga", 0.6573, 0.1749, 0.6584], ["Ga", 0.8703, 0.3604, 0.8279], ["O", 0.6742, 0.3416, 0.6377], ["Ga", 0.8764, 0.2967, 0.7105], ["Ga", 0.7127, 0.2769, 0.8886], ["O", 0.6611, 0.8414, 0.64], ["O", 0.5526, 0.8051, 0.8509], ["Ga", 0.1977, 0.3535, 0.7223], ["O", 0.1439, 0.6954, 0.8905], ["O", 0.3447, 0.509, 0.8621], ["O", 0.9614, 0.1604, 0.9142], ["O", 0.0059, 0.3569, 0.6807], ["O", 0.813, 0.1775, 0.6389], ["O", 0.7261, 0.1186, 0.8841], ["O", 0.9837, 0.4512, 0.9603], ["Ga", 0.0966, 0.8179, 0.869], ["O", 0.8696, 0.7757, 0.7955], ["O", 0.1468, 0.7999, 0.8323], ["Ga", 0.503, 0.6714, 0.8774], ["O", 0.8533, 0.4376, 0.9082], ["O", 0.1762, 0.327, 0.9612], ["O", 0.5801, 0.5361, 0.8151], ["O", 0.1709, 0.4829, 0.7463], ["O", 0.8216, 0.2877, 0.7515], ["O", 0.9631, 0.7688, 0.9071], ["Ga", 0.1679, 0.5262, 0.6669], ["Ga", 0.4949, 0.8231, 0.6564], ["O", 0.3172, 0.1942, 0.6411], ["O", 0.1307, 0.4365, 0.9096], ["Ho", 0.9859, 0.6636, 0.8035], ["O", 0.9179, 0.0616, 0.6866], ["O", 0.9647, 0.0334, 0.6351], ["O", 0.8642, 0.1541, 0.9619], ["O", 0.154, 0.3323, 0.6378], ["O", 0.566, 0.0311, 0.7542], ["O", 0.1987, 0.8433, 0.6379], ["O", 0.4826, 0.5176, 0.9591], ["O", 0.4292, 0.9733, 0.8129], ["O", 0.3252, 0.3136, 0.9066], ["O", 0.869, 0.0264, 0.843], ["Ho", 0.1919, 0.7585, 0.7349], ["Ga", 0.9992, 0.815, 0.944], ["O", 0.1747, 0.0109, 0.8732], ["Ga", 0.5079, 0.696, 0.9461], ["O", 0.5187, 0.8292, 0.6951], ["Ga", 0.8182, 0.7764, 0.8893], ["Ga", 0.8322, 0.9136, 0.6611], ["O", 0.4907, 0.4868, 0.6365], ["O", 0.5077, 0.9956, 0.6417], ["Ga", 0.6531, 0.4931, 0.6515], ["O", 0.4054, 0.9745, 0.8883], ["O", 0.2781, 0.436, 0.6863], ["O", 0.4838, 0.0136, 0.9581]]}, "definitions": "The barrier for holes is the channel's valence edge less the insulator's, and that for electrons is the insulator's conduction edge less the channel's. By our own rule, the glass's valence edge passes over one filled level for every 20 anions, which in oxides usually puts it 0.2 to 0.7 eV under the highest, and with nitrogen can put it further. Its conduction edge passes over up to as many empty levels that are spread over fewer than ten atoms.", "run_times": ["r²SCAN and HSE06 on the channel's crystal in our DFT code (4 atoms): 11 s on 16 vCPUs (Intel Xeon).", "melt, quench and vibrations of the glass with PET-MAD, 6 runs (115 atoms): 1,730 to 2,681 s each on 4 vCPUs (AMD EPYC).", "r²SCAN relaxation of the glass in our DFT code, 6 runs (115 atoms): 119 to 554 s each on 16 vCPUs (AMD EPYC, Intel Xeon).", "levels of the glass in our DFT code, once with HSE06 and twice with dielectric-dependent PBE0, 6 runs (115 atoms): 559 to 758 s each on 16 vCPUs (Intel Xeon).", "melt and quench of the insulator on the channel with PET-MAD, 10 runs (302 atoms): 1,164 to 4,135 s each on 16 vCPUs (AMD EPYC).", "r²SCAN relaxation of the stack in our DFT code, 10 runs (392 atoms): 385 to 865 s each on 16 vCPUs (AMD EPYC, Intel Xeon)."]}